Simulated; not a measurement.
{"formula": "BaAuIn2", "space_group": "Cmcm", "property": "electric field gradients and quadrupole couplings", "method": {"name": "r²SCAN", "program": "dft", "known_error": "These runs use's own PAW data, which differ from the ground state's."}, "notes": ["The gradients are for atoms at rest. Vzz is the tensor's principal value of largest size. A coupling is the size of eQVzz/h, for the isotope's tabulated quadrupole moment Q (Stone, IAEA, INDC(NDS)-0833, 2021).", "Spin–orbit coupling is left out, which can move the gradients at and beside Au and In. In our tests it moved some heavy elements' by next to nothing, and Bi's in Bi₂Se₃ by over half."], "caution": "Some of these results are doubtful; see the notes after them.", "values": {"sites": {"Ba": {"Vzz_1e21_V_per_m2": 10.1, "asymmetry": 0.69, "isotope": "137Ba", "quadrupole_coupling_size_MHz": 57.7, "highest_NQR_line_MHz": 31.1}, "Au": {"Vzz_1e21_V_per_m2": 9.47, "asymmetry": 0.67, "Vzz_axis": "along b", "isotope": "197Au", "quadrupole_coupling_size_MHz": 125, "highest_NQR_line_MHz": 67.1}, "In": {"Vzz_1e21_V_per_m2": 6.52, "asymmetry": 0.57, "isotope": "115In", "quadrupole_coupling_size_MHz": 122, "highest_NQR_line_MHz": 19.7}}}, "structure": {"cell": {"a": 4.576, "b": 12.557, "c": 7.996}, "sites": [["Ba", "4c", 0, 0.0513, 0.25], ["Au", "4c", 0, 0.7738, 0.25], ["In", "8f", 0, 0.339, 0.0572]], "relaxed_in": "r²SCAN", "starting_structure": "a calculated one from the Alexandria database"}, "ground_state": {"method": "r²SCAN", "program": "dft", "energy_above_hull_meV_per_atom": 28, "magnetic_order": "none"}, "notes_on_the_results": {"notes": ["By Löwdin's projections in the DFT code, Au's d orbitals hold 9.62 electrons, and dxy + dx²−y² − (dxz + dyz)/2 − dz² is −0.04, with z along the axis of Vzz. These counts move charge from anions to cations, so they compare only between sites with like neighbours, and to about 0.03 electron. A positive imbalance makes Vzz more positive, but uneven p orbitals, which aren't counted, often outweigh it.", "The gradient at Au is less sure than the known error says. Those of linear gold(I) were 11 to 38% too small, and those of square-planar gold(III) up to 1.9 mm/s off, most of all where the measured one is near zero.", "At Ba and In, a coarser mesh of k-points may change the gradient by up to a quarter, or by 0.04 × 10²¹ V/m² where it is small."]}, "run_times": {"this_property": ["r²SCAN single point with electric field gradients (8 atoms, 1,764 k-points): 76 s on 4 vCPUs (Intel Xeon).", "r²SCAN single point with electric field gradients on a coarser k-mesh as a check (8 atoms, 864 k-points): 31 s on 4 vCPUs (Intel Xeon).", "r²SCAN single point (8 atoms, 384 k-points): 31 s on 4 vCPUs (AMD EPYC).", "Together these used 9.2 vCPU-minutes."]}}